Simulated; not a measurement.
{"formula": "Ca2PtIn", "space_group": "P4/mmm", "property": "relaxed structure and formation energy", "method": {"name": "r²SCAN", "program": "our DFT code", "known_error": "On alloys and other crystals with few anions or none in our tests, it missed measured formation enthalpies by 0.05 eV per atom and volumes by 1.5% on average. Its competing phases and elements may have used any of our builds. Put on one zero, their energies agreed within 0.13 meV per atom in nine of ten, but about one magnetic run in fifty ended in another state."}, "notes": ["A learned potential took the relaxation's first steps, and DFT finished it. No distortion of lower symmetry was looked for, except any that an order of spins or orbitals brings, so the crystal may be unstable against one.", "The values with spin–orbit coupling rest on a further run, with no atom moved. All the others leave it out. In our tests on six compounds, our DFT code and VASP differed by 0.01 eV per atom on average in the coupling's effect on the formation energy.", "The hull is built from a list of measured and predicted phases of these elements, in the same method. Most of those were relaxed by a learned potential and then loosely by DFT, which in a few left the potential's cell as it was.", "In our tests the cohesive energies of 22 transition metals missed by 0.4 eV per atom on average, and a compound carries its elements' errors in proportion.", "The states at the Fermi level are averaged over about 0.1 eV.", "The formation energy is relative to fcc Ca, fcc Pt and tetragonal In.", "Our list of phases has no other structure of this formula, so none was compared."], "structure": {"cell": {"a": 3.527, "c": 7.864}, "sites": [["Ca", "2g", 0, 0, 0.2133], ["Pt", "1c", 0.5, 0.5, 0], ["In", "1d", 0.5, 0.5, 0.5]], "relaxed_in": "r²SCAN", "before_relaxation": {"source": "a calculated one from the Alexandria database", "space_group": "P4/mmm", "cell": {"a": 3.531, "c": 8.021}, "sites": [["Ca", "2g", 0, 0, 0.2112], ["Pt", "1c", 0.5, 0.5, 0], ["In", "1d", 0.5, 0.5, 0.5]]}}, "values": {"formation_energy_eV_per_atom": -0.741, "energy_above_hull_meV_per_atom": 81, "cohesive_energy_eV_per_atom": 3.8, "band_gap_eV": 0.0, "states_at_fermi_level_per_eV_per_atom": 0.46, "unenhanced_sommerfeld_coefficient_mJ_per_K2_per_mol_of_atoms": 1.08, "density_g_per_cm3": 6.62, "volume_Å3_per_atom": 24.46, "magnetic_order": "none", "formation_energy_with_spin_orbit_eV_per_atom": -0.713, "band_gap_with_spin_orbit_eV": 0.0, "states_at_fermi_level_with_spin_orbit_per_eV_per_atom": 0.46, "dimensions_of_bonding": 3, "is_polar": false, "nearest_neighbours_Å": {"Ca–Pt": 3.01, "Ca–In": 3.36}, "neighbours": {"Ca": "4 Pt at 3.01 Å, 5 Ca (1 at 3.35 and 4 at 3.53 Å) and 4 In at 3.36 Å", "Pt": "8 Ca at 3.01 Å [cube]", "In": "8 Ca at 3.36 Å and 4 In at 3.53 Å"}, "shortest_distances_of_other_pairs_Å": {"Pt–Pt": 3.53, "Pt–In": 3.93}, "lowest_mixture_of_other_formulas": [{"formula": "Ca5Pt2In", "space_group": "I4/mcm", "share_of_atoms": 0.5, "formation_energy_eV_per_atom": -0.791, "structure_is_by_analogy": true}, {"formula": "CaPtIn", "space_group": "Pnma", "share_of_atoms": 0.375, "formation_energy_eV_per_atom": -0.944, "structure_is_from": "the Materials Project"}, {"formula": "CaIn", "space_group": "I4/mmm", "share_of_atoms": 0.125, "formation_energy_eV_per_atom": -0.586, "structure_is_from": "the Materials Project"}], "energy_above_that_mixture_meV_per_atom": 81}, "notes_on_the_results": {"notes": ["No lower state came from starting with parallel or opposed spins."]}, "run_times": {"relaxation_and_ground_state": ["The learned potential PET-MAD, first guess at the structure, which DFT may not use (4 atoms): 15 s on 4 vCPUs (AMD EPYC).", "Our DFT code, r²SCAN single point, 11 runs: from 6 s (4 atoms, 294 k-points, light settings) to 21 s (8 atoms, 196 k-points, spin-polarised, light settings) on 4 vCPUs (AMD EPYC), summing to 2.0 min.", "Our DFT code, r²SCAN relaxation (4 atoms, 384 k-points, 5 steps): 12 s on 4 vCPUs (AMD EPYC).", "Our DFT code, r²SCAN relaxation (4 atoms, 2,028 k-points, 6 steps): 14 s on 16 vCPUs (AMD EPYC).", "Our DFT code, r²SCAN single point with band energies (4 atoms, 432 k-points, bands at 214 k-points): 11 s on 4 vCPUs (AMD EPYC).", "Our DFT code, r²SCAN single point with density of states (4 atoms, 1,600 k-points): 16 s on 4 vCPUs (AMD EPYC).", "Our DFT code, r²SCAN+SOC single point with density of states (4 atoms, 1,600 k-points): 23 s on 16 vCPUs (AMD EPYC).", "Together these used 21 vCPU-minutes."]}}